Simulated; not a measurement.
{"formula": "CaZn2P2", "space_group": "P-3m1", "property": "the gap and the moments in a hybrid functional", "method": {"name": "a hybrid functional, starting from the crystal as relaxed in r²SCAN", "program": "dft", "settings": {"hybrid": "B3LYP"}, "run_in": "B3LYP", "as_run": ["The DFT code calculated the crystal as relaxed in r²SCAN, with no atom moved, in B3LYP, which has 20% exact exchange at every range, with parameters fitted to molecules."], "in_general": "Bands and any moments are made self-consistent in the hybrid from the ground state's magnetic order, with atoms held and without spin–orbit coupling. The less a crystal screens, the more exact exchange it needs. In our tests against 125 nonmagnetic solids' measured gaps, HSE06 was mostly nearer where PBE0 gave under 5 eV, which averaged 0.5 too wide. PBE0 was nearer above. Beyond 6.5 eV both fell short. The DFT code gives the levels and the moments, and our own scripts find the band edges among them."}, "notes": ["The DFT code calculated the crystal as relaxed in r²SCAN, with no atom moved, in B3LYP, which has 20% exact exchange at every range, with parameters fitted to molecules."], "structure": {"cell": {"a": 4.013, "c": 6.812}, "sites": [["Ca", "1a", 0, 0, 0], ["Zn", "2d", "1/3", "2/3", 0.3668], ["P", "2d", "1/3", "2/3", 0.7367]], "relaxed_in": "r²SCAN", "starting_structure": "a measured one from the Crystallography Open Database"}, "values": {"band_gap_by_B3LYP_in_eV": 2.0}, "notes_on_the_results": {"notes": ["Band gap (B3LYP): 2.00 eV, indirect, from Γ to M. The least direct gap is 2.20 eV, at Γ. r²SCAN's own gap is 1.12 eV, and its least direct gap is 1.43 eV."]}, "run_times": {"this_calculation": ["B3LYP single point with band energies (5 atoms, 196 k-points, bands at 3 k-points): 10 s on 16 vCPUs (AMD EPYC)."]}}